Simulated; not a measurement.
{"formula": "Ca2HfVO6", "space_group": "P2_1/c", "property": "lattice thermal conductivity", "of": {"temperature_K": 300}, "method": {"name": "the phonons' Boltzmann equation with three-phonon, four-phonon and isotope scattering but none by spins, and wave-like tunnelling between branches, on forces from r²SCAN+U", "program": "The DFT code, phono3py 4.13 and FourPhonon 1.3, with our own scripts for the force constants", "known_error": "Our test against measurement left out runs that failed such a check."}, "notes": ["The crystal is taken as perfectly ordered, and any mixing of its elements on one kind of site, as in a solid solution, would usually lower the conductivity, and greatly if their masses differ widely.", "The forces are those of the ferromagnetic state that was calculated, at 0 K. Heat that the spins carry is left out, and so is their scattering of phonons. That scattering would lower the lattice's part, above all where the spins are disordered. In our test at 300 K, MnF₂, MnO and MnTe, and NiO and Fe₂O₃ with a U, came out at 0.7 to 1.4 times their measured conductivities, but Cr₂O₃ at 3.4 times.", "Wavevectors q are in the reciprocal axes of the conventional cell.", "The values leave out spin–orbit coupling.", "The remaining notes are on the crystal's structure and ground state.", "r²SCAN+U can choose the wrong magnetic order, or give one to a crystal that really has none.", "A U can give moments to a compound with one d electron that really has none, as it does the metal SrVO₃, and VO₂, whose ions really pair."], "caution": "Some of these results are doubtful; see the notes after them.", "values": {"conductivity_W_per_m_K": null}, "structure": {"cell": {"a": 5.431, "b": 5.534, "c": 9.508, "beta": 124.76}, "sites": [["Ca", "4e", 0.259, 0.0457, 0.7494], ["Hf", "2a", 0, 0, 0], ["V", "2d", 0.5, 0, 0.5], ["O", "4e", 0.1696, 0.0268, 0.2559], ["O", "4e", 0.2568, 0.6996, 0.0469], ["O", "4e", 0.354, 0.2185, 0.0441]], "relaxed_in": "r²SCAN+U (U = 1 eV on V)", "starting_structure": "a calculated one from the Alexandria database"}, "ground_state": {"method": "r²SCAN+U", "program": "dft", "energy_above_hull_meV_per_atom": 26, "magnetic_order": "ferromagnetic"}, "notes_on_the_results": {"notes": ["Those differ slightly, which adds to the error of any difference between the runs, and can by itself fail a check.", "The conductivity isn't settled, since the fitted force constants miss the cubic forces by 35.0%, where the limit is 25%. That is a failure of the fit, which in a magnet or a metal can come of the electrons changing their state as the atoms move.", "The solution itself came to 3.78 W/(m K), as a mean over directions. That and the figures below may be far off, and count as no values. The force constants were fitted to the forces in 70 randomly displaced supercells, with Born charges found by perturbation theory with PBEsol+U, on the crystal as relaxed in that, with a U of 2.4 eV on V.", "By direction, the solution came to 3.69 W/(m K) along a, 3.67 along b and 3.85 along c, and its principal values are 3.67, 3.69 and 3.97. The lowest lies along b.", "The heat capacity is 2.81 MJ/(m³ K). In displacements as large as classical thermal motion's, the cubic forces are 16% of the harmonic ones. The strongest bonds set that figure, which says little of a loosely held atom. Over all the modes, most of which carry little heat, the phonons' widths are on average 2.9% of their frequencies. Four-phonon collisions make 5% of the scattering of those that carry the heat.", "Half of the heat is carried by phonons below 72 cm⁻¹, and nine tenths below 228, in a spectrum that reaches 803. Half is carried by free paths of over 22 nm, in modes that hold 0.53% of the heat capacity. Half is carried by phonons that are faster than 3.3 km/s, and half by those that live longer than 5.3 ps. These medians follow whichever modes still carry the heat, so more scattering can raise them.", "By frequency, in steps of 50 cm⁻¹ from zero, the shares of the heat are 23, 46, 12, 6, 4, 3 and 1%, with 5% above 350. By branch, counted from the lowest at each wavevector, the first 6 carry 18, 23, 26, 4, 4 and 3%, and the other 54 together 22%.", "These are the 8 modes with the largest shares of the heat on this mesh of 315 wavevectors, each with its number of equivalent wavevectors, its frequency, speed and lifetime, and their joint share: branch 3 at q = (1/9, 0, −1/5), ×2, 54 cm⁻¹, 6.6 km/s, 18 ps, 4.6%; branch 3 at q = (1/9, 0, 0), ×2, 56 cm⁻¹, 6.3 km/s, 18 ps, 4.3%; branch 3 at q = (0, 1/7, 1/5), ×4, 84 cm⁻¹, 6.2 km/s, 8.8 ps, 3.8%; branch 3 at q = (0, 0, 1/5), ×2, 59 cm⁻¹, 6.7 km/s, 11 ps, 3.1%; branch 1 at q = (0, 0, 1/5), ×2, 34 cm⁻¹, 3.7 km/s, 31 ps, 2.7%; branch 2 at q = (0, 0, 1/5), ×2, 36 cm⁻¹, 4.0 km/s, 26 ps, 2.7%; branch 3 at q = (0, 1/7, 0), ×2, 61 cm⁻¹, 6.7 km/s, 8.0 ps, 2.6%; branch 2 at q = (0, 1/7, 0), ×2, 35 cm⁻¹, 3.9 km/s, 23 ps, 2.6%. The modes nearest Γ also stand for the longer waves that the mesh misses, so their shares, and those of the lowest frequencies, depend on the mesh.", "It would be 4% higher without four-phonon scattering, the same with one isotope of each element, and the same by relaxation times, which treat every collision as resisting the flow. Tunnelling between modes gives 17% of it, or 0.64 W/(m K), which is left out of the shares of the heat above. Our own correction for the longest sound waves, which phono3py's mesh samples poorly, gives 15% of the conductivity. In grains of 100 nm, whose walls scatter every phonon, it is 2.97 W/(m K), or 79% as much. That includes 0.64 W/(m K) of tunnelling, which was calculated again with the walls' scattering added to the modes' widths. Of the heat in those grains, tunnelling aside, half is carried below 84 cm⁻¹ and nine tenths below 267, and the lowest three branches carry 57%. With tunnelling, the conductivity within such a grain is 2.90 W/(m K) along a, 3.01 along b and 2.96 along c. Tunnelling isn't calculated again for the mean values without four-phonon scattering and with one isotope of each element, but is held at 0.64 W/(m K).", "By the fitted force constants, the lowest optical mode at Γ is 87 cm⁻¹, moving the atoms mostly along a, with 74% of its kinetic energy on Hf and 12% on O; and the lowest mode of the waves that double the cell, at q = (0, 0, 1/2), is 71 cm⁻¹, moving the atoms mostly along a, with 63% of its kinetic energy on Hf, 14% on Ca, 13% on O and 10% on V. A mode can be low because its atoms are heavy, so these shares needn't show which atom is held most loosely.", "A separate calculation of its harmonic spectrum, by frozen waves, found no imaginary mode at its own wavevectors."]}, "run_times": {"this_property": ["Drawing of randomly displaced supercells: 2 s on 4 vCPUs (Intel Xeon).", "r²SCAN+U single point, 72 runs (spin-polarised): from 32 s (60 atoms, 12 k-points) to 9.2 min (80 atoms, 12 k-points) on 16 vCPUs, summing to 2.9 h.", "r²SCAN+U single point, with its SCF unconverged (100 atoms, 12 k-points, spin-polarised): 26 min on 16 vCPUs (AMD EPYC).", "r²SCAN+U single point (100 atoms, 12 k-points, spin-polarised): 3.0 h on 32 vCPUs (Intel Xeon).", "r²SCAN+U single point (60 atoms, 12 k-points, spin-polarised): 22 min on 16 vCPUs (AMD EPYC).", "PBEsol+U single point, 4 runs (20 atoms, spin-polarised): from 7 s (24 k-points, light settings) to 23 s (36 k-points) on 4 vCPUs (AMD EPYC), summing to 52 s.", "PBEsol+U single point, 2 runs (20 atoms, spin-polarised): 13 s (168 k-points) and 18 s (192 k-points) on 16 vCPUs (AMD EPYC).", "PBEsol+U search for the lowest filling of the orbitals, 2 runs (20 atoms, 12 k-points, spin-polarised, light settings): 11 to 84 s each on 4 vCPUs.", "PBEsol+U relaxation (20 atoms, 72 k-points, spin-polarised, 7 steps): 22 s on 16 vCPUs (AMD EPYC).", "PBEsol+U single point with band energies, 3 runs (20 atoms, 168 k-points, spin-polarised): from 12 s (bands at 10 k-points) to 44 s (bands at 181 k-points) on 16 vCPUs, summing to 74 s.", "PBEsol+U DFPT permittivity and Born charges with their ground state (20 atoms, 96 k-points, further k-points of its own for the field's response, spin-polarised): 2.6 min on 16 vCPUs (AMD EPYC).", "phono3py and FourPhonon, phonon Boltzmann transport with three-phonon scattering and randomly sampled four-phonon processes, after a fit of force constants to given forces (20 atoms, 315 three-phonon q-points): 5.2 min on 16 vCPUs (Intel Xeon).", "Together these used 158 vCPU-hours."]}}